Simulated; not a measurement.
{"formula": "PaOBr3", "space_group": "C2/m", "property": "electric field gradients and quadrupole couplings", "method": {"name": "r²SCAN+rVV10", "program": "dft", "known_error": "In our tests on 74 crystals, 83 quadrupole couplings of various elements lay typically 10% from the measured ones, and within 25% four times in five, though small ones can be far off."}, "notes": ["The gradients are for atoms at rest. Vzz is the tensor's principal value of largest size. A coupling is the size of eQVzz/h, for the isotope's tabulated quadrupole moment Q (Stone, IAEA, INDC(NDS)-0833, 2021). A site's number counts its element's sites in the structure's order. The gradients are calculated with harder PAW data than usual, which can change the gradients at elements other than Pa by about a tenth.", "Spin–orbit coupling is left out, which can move the gradients at and beside Pa. In our tests it moved some heavy elements' by next to nothing, and Bi's in Bi₂Se₃ by over half.", "The remaining notes are on the crystal's structure and ground state.", "Few compounds of Pa have been made, so a missing competing phase is likelier than usual.", "Where empty 5f levels set the gap, that in r²SCAN+rVV10 can be far narrower than a hybrid functional's, and we haven't tested it against measurement.", "With spin–orbit coupling a gap in r²SCAN+rVV10 is usually too narrow, so it needn't be nearer the real one than the gap without."], "caution": "Some of these results are doubtful; see the notes after them.", "structure": {"cell": {"a": 16.901, "b": 3.992, "c": 9.716, "beta": 118.69}, "sites": [["Pa", "4i", 0.2123, 0, 0.3144], ["O", "4i", 0.2704, 0, 0.585], ["Br", "4i", 0.0403, 0, 0.2492], ["Br", "4i", 0.3796, 0, 0.356], ["Br", "4i", 0.3332, 0, 0.935]], "relaxed_in": "r²SCAN+rVV10", "starting_structure": "a measured one from the Crystallography Open Database"}, "values": {"sites": {"Pa": {"Vzz_1e21_V_per_m2": -29.3, "asymmetry": 0.44, "Vzz_axis": "along b"}, "O": {"Vzz_1e21_V_per_m2": 0.21, "asymmetry": 1.0, "isotope": "17O", "quadrupole_coupling_size_MHz": 0.129, "highest_NQR_line_MHz": 0.034}, "Br1": {"Vzz_1e21_V_per_m2": 8.5, "asymmetry": 0.46, "isotope": "79Br", "quadrupole_coupling_size_MHz": 63.4, "highest_NQR_line_MHz": 32.8}, "Br2": {"Vzz_1e21_V_per_m2": 8.36, "asymmetry": 0.35, "isotope": "79Br", "quadrupole_coupling_size_MHz": 62.4, "highest_NQR_line_MHz": 31.8}, "Br3": {"Vzz_1e21_V_per_m2": -12.1, "asymmetry": 0.23, "isotope": "79Br", "quadrupole_coupling_size_MHz": 90.5, "highest_NQR_line_MHz": 45.6}}}, "ground_state": {"method": "r²SCAN+rVV10", "program": "dft", "energy_above_hull_meV_per_atom": 0, "magnetic_order": "none"}, "notes_on_the_results": {"notes": ["Where the asymmetry is near 1, Vzz's sign and axis say little.", "The remaining notes are on the crystal's structure and ground state.", "The crystal's relaxation moved far from the starting structure."]}, "run_times": {"this_property": ["r²SCAN+rVV10 single point with electric field gradients (10 atoms, 144 k-points, 800 eV cutoff): 51 s on 16 vCPUs (AMD EPYC)."]}}